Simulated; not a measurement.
{"material": "amorphous Sn₀.₈B₀.₂O₁.₃₈N₀.₃₅ on 4H-SiC", "family": "amorphous insulators on GaN and silicon carbide", "design": {"channel": "4H-SiC", "host": "Sn", "guest": "B", "share": 0.2, "nitrogen": 0.2}, "what": "one periodic stack of amorphous Sn₀.₈B₀.₂O₁.₃₈N₀.₃₅ and 4H-SiC(0001), with two interfaces", "formula": "Sn32B8C120H24N16O64Si120", "method": "Quenched from the melt with the learned potential PET-MAD, and partly relaxed in r²SCAN with the channel's inner planes held. The barriers use this stack's line-up, HSE06 edges for the channel, and dielectric-dependent PBE0 edges for the vibrating glass. The channel is two mirrored halves, whose backs are capped with hydrogen and face each other across a gap.", "check_against_measurements": {"summary": "Barriers for holes were compared with 18 photoemission values from three groups, mostly of simple oxides on GaN. A change of insulator within one group's values was 0.63 eV off, against 1.03 eV for predicting no change, but among the metal oxides alone it was hardly better than predicting no change. Barriers for electrons failed the same check (1.6 eV off, no better than no change), and oxynitrides, the interface's own dipole and the other properties are unchecked.", "properties": {"barrier for holes": {"bar": "missed, with an error in a change of 0.63 eV, where 0.5 was allowed and predicting no change gives 1.03", "least_change_taken_as_resolved": "0.65 eV"}}, "failed": {"barrier for electrons": "an error in a change of 1.63 eV, against a bar of 0.50 and 1.60 for predicting no change"}}, "caveats": ["By our own rule, a cell is partly crystallised if its cations' strongest Bragg peak is over half a perfect crystal's. Glassy ones have 0.15 to 0.4 of it, and some lie between.", "The hybrid's gaps of these glasses can miss those of real films by about 2 eV either way. Silica's is 9.9 eV against a measured 8.9 (Afanas'ev and Stesmans, 2000), and MgO's barriers on GaN are 2.3 eV for holes and 0.1 for electrons, against a measured 1.2 and 2.8 (Supardan and colleagues, 2019)."], "caution": "Some of these results are doubtful; see the notes after them.", "quench_ps": 13.8, "partly_crystallised": false, "strongest_bragg_peak_of_the_cations": 0.204, "barriers_ev": {"electrons": -1.537, "holes": 0.802}, "r2scan_gap_at_one_k_point_ev": 0.096, "largest_force_left_ev_angstrom": 0.426, "structure_from_learned_potential": {"lattice_angstrom": [[9.228, 5.328, 0.0], [-9.228, 5.328, 0.0], [0.0, 0.0, 46.112]], "sites_fractional": [["Si", 0.0057, 0.5039, 0.5943], ["Si", 0.1693, 0.8347, 0.5945], ["Si", 0.0039, 0.0006, 0.5933], ["Si", 0.1709, 0.3379, 0.5926], ["Si", 0.3358, 0.6688, 0.5949], ["Si", 0.3377, 0.1694, 0.5951], ["Si", 0.5076, 0.5036, 0.5961], ["Si", 0.6698, 0.8361, 0.5946], ["Si", 0.5047, 0.0026, 0.595], ["Si", 0.6689, 0.3361, 0.5947], ["Si", 0.8364, 0.6701, 0.5941], ["Si", 0.8361, 0.1661, 0.5937], ["C", 0.1698, 0.6686, 0.5803], ["C", 0.337, 0.0017, 0.5814], ["C", 0.1709, 0.1699, 0.5807], ["C", 0.3393, 0.5031, 0.5813], ["C", 0.5022, 0.8356, 0.5813], ["C", 0.5031, 0.3359, 0.5808], ["C", 0.6702, 0.6697, 0.581], ["C", 0.8363, 0.001, 0.58], ["C", 0.6702, 0.1692, 0.581], ["C", 0.837, 0.5021, 0.5814], ["C", 0.003, 0.8343, 0.5803], ["C", 0.0018, 0.3354, 0.5806], ["Si", 0.1672, 0.6671, 0.5398], ["Si", 0.3341, 0.0002, 0.5402], ["Si", 0.1677, 0.1674, 0.5397], ["Si", 0.3349, 0.5006, 0.5401], ["Si", 0.5, 0.8338, 0.5401], ["Si", 0.5003, 0.3339, 0.5401], ["Si", 0.6671, 0.667, 0.54], ["Si", 0.8335, 0.9998, 0.5396], ["Si", 0.667, 0.167, 0.5399], ["Si", 0.8338, 0.5003, 0.54], ["Si", 0.0002, 0.8332, 0.5396], ["Si", 0.9999, 0.3337, 0.5396], ["C", 0.1667, 0.5, 0.5262], ["C", 0.3333, 0.8333, 0.5262], ["C", 0.1667, 1.0, 0.5262], ["C", 0.3333, 0.3333, 0.5262], ["C", 0.5, 0.6667, 0.5262], ["C", 0.5, 0.1667, 0.5262], ["C", 0.6667, 0.5, 0.5262], ["C", 0.8333, 0.8333, 0.5262], ["C", 0.6667, 1.0, 0.5262], ["C", 0.8333, 0.3333, 0.5262], ["C", 0.0, 0.6667, 0.5262], ["C", 0.0, 0.1667, 0.5262], ["Si", 0.1667, 0.5, 0.4851], ["Si", 0.3333, 0.8333, 0.4851], ["Si", 0.1667, 1.0, 0.4851], ["Si", 0.3333, 0.3333, 0.4851], ["Si", 0.5, 0.6667, 0.4851], ["Si", 0.5, 0.1667, 0.4851], ["Si", 0.6667, 0.5, 0.4851], ["Si", 0.8333, 0.8333, 0.4851], ["Si", 0.6667, 1.0, 0.4851], ["Si", 0.8333, 0.3333, 0.4851], ["Si", 0.0, 0.6667, 0.4851], ["Si", 0.0, 0.1667, 0.4851], ["C", 0.1667, 0.6667, 0.4714], ["C", 0.3333, 0.0, 0.4714], ["C", 0.1667, 0.1667, 0.4714], ["C", 0.3333, 0.5, 0.4714], ["C", 0.5, 0.8333, 0.4714], ["C", 0.5, 0.3333, 0.4714], ["C", 0.6667, 0.6667, 0.4714], ["C", 0.8333, 0.0, 0.4714], ["C", 0.6667, 0.1667, 0.4714], ["C", 0.8333, 0.5, 0.4714], ["C", 0.0, 0.8333, 0.4714], ["C", 0.0, 0.3333, 0.4714], ["Si", 0.1667, 0.6667, 0.4305], ["Si", 0.3333, 0.0, 0.4305], ["Si", 0.1667, 0.1667, 0.4305], ["Si", 0.3333, 0.5, 0.4305], ["Si", 0.5, 0.8333, 0.4305], ["Si", 0.5, 0.3333, 0.4305], ["Si", 0.6667, 0.6667, 0.4305], ["Si", 0.8333, 0.0, 0.4305], ["Si", 0.6667, 0.1667, 0.4305], ["Si", 0.8333, 0.5, 0.4305], ["Si", 0.0, 0.8333, 0.4305], ["Si", 0.0, 0.3333, 0.4305], ["C", 1.0, 0.5, 0.417], ["C", 0.1667, 0.8333, 0.417], ["C", 0.0, 0.0, 0.417], ["C", 0.1667, 0.3333, 0.417], ["C", 0.3333, 0.6667, 0.417], ["C", 0.3333, 0.1667, 0.417], ["C", 0.5, 0.5, 0.417], ["C", 0.6667, 0.8333, 0.417], ["C", 0.5, 1.0, 0.417], ["C", 0.6667, 0.3333, 0.417], ["C", 0.8333, 0.6667, 0.417], ["C", 0.8333, 0.1667, 0.417], ["Si", 1.0, 0.5, 0.3759], ["Si", 0.1667, 0.8333, 0.3759], ["Si", 0.0, 0.0, 0.3759], ["Si", 0.1667, 0.3333, 0.3759], ["Si", 0.3333, 0.6667, 0.3759], ["Si", 0.3333, 0.1667, 0.3759], ["Si", 0.5, 0.5, 0.3759], ["Si", 0.6667, 0.8333, 0.3759], ["Si", 0.5, 1.0, 0.3759], ["Si", 0.6667, 0.3333, 0.3759], ["Si", 0.8333, 0.6667, 0.3759], ["Si", 0.8333, 0.1667, 0.3759], ["C", 0.1667, 0.6667, 0.3622], ["C", 0.3333, 0.0, 0.3622], ["C", 0.1667, 0.1667, 0.3622], ["C", 0.3333, 0.5, 0.3622], ["C", 0.5, 0.8333, 0.3622], ["C", 0.5, 0.3333, 0.3622], ["C", 0.6667, 0.6667, 0.3622], ["C", 0.8333, 0.0, 0.3622], ["C", 0.6667, 0.1667, 0.3622], ["C", 0.8333, 0.5, 0.3622], ["C", 0.0, 0.8333, 0.3622], ["C", 0.0, 0.3333, 0.3622], ["H", 0.1667, 0.6667, 0.339], ["H", 0.3333, 0.0, 0.339], ["H", 0.1667, 0.1667, 0.339], ["H", 0.3333, 0.5, 0.339], ["H", 0.5, 0.8333, 0.339], ["H", 0.5, 0.3333, 0.339], ["H", 0.6667, 0.6667, 0.339], ["H", 0.8333, 0.0, 0.339], ["H", 0.6667, 0.1667, 0.339], ["H", 0.8333, 0.5, 0.339], ["H", 0.0, 0.8333, 0.339], ["H", 0.0, 0.3333, 0.339], ["Si", 0.9941, 0.5018, 0.001], ["Si", 0.1671, 0.8437, 0.9997], ["Si", 0.9956, 0.0028, 0.9981], ["Si", 0.1683, 0.3462, 0.9972], ["Si", 0.3303, 0.6705, 0.0018], ["Si", 0.3332, 0.1665, 0.0001], ["Si", 0.4995, 0.5015, 0.9995], ["Si", 0.664, 0.8351, 0.9985], ["Si", 0.4967, 0.0002, 0.9994], ["Si", 0.6664, 0.3372, 0.9997], ["Si", 0.8325, 0.6679, 0.9979], ["Si", 0.8322, 0.1658, 0.9997], ["C", 0.1626, 0.6711, 0.0135], ["C", 0.3331, 0.0018, 0.015], ["C", 0.1652, 0.1725, 0.0116], ["C", 0.3344, 0.5042, 0.0135], ["C", 0.4982, 0.8349, 0.014], ["C", 0.4989, 0.3349, 0.0136], ["C", 0.6661, 0.6678, 0.0126], ["C", 0.8306, 0.0002, 0.0138], ["C", 0.6655, 0.1686, 0.0127], ["C", 0.8296, 0.5025, 0.0143], ["C", 0.9972, 0.8361, 0.0129], ["C", 0.9983, 0.3353, 0.0134], ["Si", 0.1658, 0.6679, 0.0545], ["Si", 0.3333, 0.0, 0.0549], ["Si", 0.1659, 0.1679, 0.0533], ["Si", 0.3336, 0.5001, 0.0544], ["Si", 0.5002, 0.8338, 0.0545], ["Si", 0.4999, 0.3335, 0.0543], ["Si", 0.6669, 0.667, 0.0538], ["Si", 0.833, 0.9998, 0.0542], ["Si", 0.6665, 0.167, 0.054], ["Si", 0.8324, 0.5005, 0.0546], ["Si", 0.9993, 0.8339, 0.0538], ["Si", 0.9999, 0.3331, 0.0542], ["C", 0.1667, 0.5, 0.0681], ["C", 0.3333, 0.8333, 0.0681], ["C", 0.1667, 1.0, 0.0681], ["C", 0.3333, 0.3333, 0.0681], ["C", 0.5, 0.6667, 0.0681], ["C", 0.5, 0.1667, 0.0681], ["C", 0.6667, 0.5, 0.0681], ["C", 0.8333, 0.8333, 0.0681], ["C", 0.6667, 1.0, 0.0681], ["C", 0.8333, 0.3333, 0.0681], ["C", 0.0, 0.6667, 0.0681], ["C", 0.0, 0.1667, 0.0681], ["Si", 0.1667, 0.5, 0.1092], ["Si", 0.3333, 0.8333, 0.1092], ["Si", 0.1667, 1.0, 0.1092], ["Si", 0.3333, 0.3333, 0.1092], ["Si", 0.5, 0.6667, 0.1092], ["Si", 0.5, 0.1667, 0.1092], ["Si", 0.6667, 0.5, 0.1092], ["Si", 0.8333, 0.8333, 0.1092], ["Si", 0.6667, 1.0, 0.1092], ["Si", 0.8333, 0.3333, 0.1092], ["Si", 0.0, 0.6667, 0.1092], ["Si", 0.0, 0.1667, 0.1092], ["C", 0.1667, 0.6667, 0.1229], ["C", 0.3333, 0.0, 0.1229], ["C", 0.1667, 0.1667, 0.1229], ["C", 0.3333, 0.5, 0.1229], ["C", 0.5, 0.8333, 0.1229], ["C", 0.5, 0.3333, 0.1229], ["C", 0.6667, 0.6667, 0.1229], ["C", 0.8333, 0.0, 0.1229], ["C", 0.6667, 0.1667, 0.1229], ["C", 0.8333, 0.5, 0.1229], ["C", 0.0, 0.8333, 0.1229], ["C", 0.0, 0.3333, 0.1229], ["Si", 0.1667, 0.6667, 0.1638], ["Si", 0.3333, 0.0, 0.1638], ["Si", 0.1667, 0.1667, 0.1638], ["Si", 0.3333, 0.5, 0.1638], ["Si", 0.5, 0.8333, 0.1638], ["Si", 0.5, 0.3333, 0.1638], ["Si", 0.6667, 0.6667, 0.1638], ["Si", 0.8333, 0.0, 0.1638], ["Si", 0.6667, 0.1667, 0.1638], ["Si", 0.8333, 0.5, 0.1638], ["Si", 0.0, 0.8333, 0.1638], ["Si", 0.0, 0.3333, 0.1638], ["C", 1.0, 0.5, 0.1773], ["C", 0.1667, 0.8333, 0.1773], ["C", 0.0, 0.0, 0.1773], ["C", 0.1667, 0.3333, 0.1773], ["C", 0.3333, 0.6667, 0.1773], ["C", 0.3333, 0.1667, 0.1773], ["C", 0.5, 0.5, 0.1773], ["C", 0.6667, 0.8333, 0.1773], ["C", 0.5, 1.0, 0.1773], ["C", 0.6667, 0.3333, 0.1773], ["C", 0.8333, 0.6667, 0.1773], ["C", 0.8333, 0.1667, 0.1773], ["Si", 1.0, 0.5, 0.2184], ["Si", 0.1667, 0.8333, 0.2184], ["Si", 0.0, 0.0, 0.2184], ["Si", 0.1667, 0.3333, 0.2184], ["Si", 0.3333, 0.6667, 0.2184], ["Si", 0.3333, 0.1667, 0.2184], ["Si", 0.5, 0.5, 0.2184], ["Si", 0.6667, 0.8333, 0.2184], ["Si", 0.5, 1.0, 0.2184], ["Si", 0.6667, 0.3333, 0.2184], ["Si", 0.8333, 0.6667, 0.2184], ["Si", 0.8333, 0.1667, 0.2184], ["C", 0.1667, 0.6667, 0.2321], ["C", 0.3333, 0.0, 0.2321], ["C", 0.1667, 0.1667, 0.2321], ["C", 0.3333, 0.5, 0.2321], ["C", 0.5, 0.8333, 0.2321], ["C", 0.5, 0.3333, 0.2321], ["C", 0.6667, 0.6667, 0.2321], ["C", 0.8333, 0.0, 0.2321], ["C", 0.6667, 0.1667, 0.2321], ["C", 0.8333, 0.5, 0.2321], ["C", 0.0, 0.8333, 0.2321], ["C", 0.0, 0.3333, 0.2321], ["H", 0.1667, 0.6667, 0.2553], ["H", 0.3333, 0.0, 0.2553], ["H", 0.1667, 0.1667, 0.2553], ["H", 0.3333, 0.5, 0.2553], ["H", 0.5, 0.8333, 0.2553], ["H", 0.5, 0.3333, 0.2553], ["H", 0.6667, 0.6667, 0.2553], ["H", 0.8333, 0.0, 0.2553], ["H", 0.6667, 0.1667, 0.2553], ["H", 0.8333, 0.5, 0.2553], ["H", 0.0, 0.8333, 0.2553], ["H", 0.0, 0.3333, 0.2553], ["O", 0.541, 0.3529, 0.8639], ["O", 0.7173, 0.7151, 0.6863], ["O", 0.5444, 0.0522, 0.8506], ["Sn", 0.8248, 0.3567, 0.697], ["B", 0.6566, 0.4744, 0.8783], ["Sn", 0.5587, 0.0379, 0.7171], ["O", 0.0563, 0.827, 0.6909], ["O", 0.4001, 0.3657, 0.9193], ["Sn", 0.0687, 0.874, 0.8938], ["O", 0.0206, 0.5144, 0.6306], ["N", 0.5379, 0.033, 0.785], ["O", 0.3682, 0.7988, 0.8095], ["Sn", 0.0812, 0.6681, 0.7219], ["B", 0.8524, 0.7155, 0.8525], ["N", 0.5901, 0.9984, 0.765], ["O", 0.3202, 0.6732, 0.9662], ["O", 0.5234, 0.018, 0.6311], ["Sn", 0.7092, 0.1767, 0.8226], ["O", 0.3698, 0.4331, 0.8279], ["N", 0.335, 0.1445, 0.964], ["O", 0.1602, 0.5507, 0.9253], ["O", 0.3971, 0.2939, 0.7754], ["O", 0.1601, 0.3427, 0.6289], ["N", 0.6559, 0.8364, 0.962], ["Sn", 0.1897, 0.5159, 0.6568], ["O", 0.9414, 0.6963, 0.7445], ["O", 0.3907, 0.5753, 0.9298], ["B", 0.4284, 0.475, 0.9376], ["B", 0.2906, 0.361, 0.6945], ["Sn", 0.0757, 0.3164, 0.8025], ["O", 0.6648, 0.3394, 0.6303], ["O", 0.013, 0.0031, 0.6284], ["O", 0.5551, 0.6242, 0.787], ["Sn", 0.5022, 0.2683, 0.9366], ["N", 0.1765, 0.3948, 0.9612], ["O", 0.8417, 0.1621, 0.9641], ["Sn", 0.2007, 0.0375, 0.7001], ["Sn", 0.0202, 0.1616, 0.6513], ["Sn", 0.4877, 0.8389, 0.9382], ["N", 0.6577, 0.274, 0.7317], ["O", 0.168, 0.9492, 0.7898], ["O", 0.9863, 0.0014, 0.9631], ["Sn", 0.7992, 0.3713, 0.767], ["Sn", 0.8038, 0.0102, 0.7702], ["B", 0.6277, 0.6427, 0.7613], ["N", 0.6458, 0.9344, 0.9078], ["O", 0.7033, 0.7766, 0.7478], ["O", 0.346, 0.3709, 0.7214], ["O", 0.8323, 0.6608, 0.9627], ["O", 0.9661, 0.1765, 0.9122], ["N", 0.1744, 0.211, 0.685], ["O", 0.1529, 0.6477, 0.6823], ["O", 0.5436, 0.8832, 0.6912], ["Sn", 0.1838, 0.1279, 0.7649], ["Sn", 0.4295, 0.1272, 0.8709], ["O", 0.6728, 0.1666, 0.6779], ["O", 0.1582, 0.1486, 0.866], ["Sn", 0.2744, 0.3981, 0.8712], ["N", 0.7861, 0.0464, 0.843], ["O", 0.9998, 0.3295, 0.6831], ["O", 0.9094, 0.9247, 0.899], ["O", 0.6709, 0.8398, 0.6297], ["Sn", 0.8606, 0.5403, 0.9326], ["Sn", 0.9563, 0.1186, 0.8709], ["N", 0.0219, 0.9995, 0.7301], ["Sn", 0.3048, 0.8822, 0.7801], ["Sn", 0.4021, 0.6306, 0.8116], ["Sn", 0.8545, 0.7847, 0.7189], ["Sn", 0.0134, 0.6866, 0.6552], ["O", 0.4888, 0.7074, 0.8503], ["O", 0.2079, 0.5179, 0.7933], ["O", 0.5339, 0.3491, 0.6829], ["O", 0.515, 0.1413, 0.9083], ["O", 0.2403, 0.9459, 0.8649], ["Sn", 0.6731, 0.9779, 0.6583], ["Sn", 0.9852, 0.3353, 0.939], ["O", 0.3427, 0.1686, 0.6304], ["O", 0.8415, 0.155, 0.6297], ["O", 0.8497, 0.3646, 0.916], ["O", 0.5224, 0.5104, 0.6311], ["O", 0.8668, 0.0337, 0.6793], ["Sn", 0.6678, 0.542, 0.6621], ["O", 0.0936, 0.2554, 0.7558], ["N", 0.7441, 0.5923, 0.8605], ["O", 0.1736, 0.8748, 0.9647], ["O", 0.3133, 0.7974, 0.9131], ["O", 0.4895, 0.9912, 0.9645], ["O", 0.6425, 0.5325, 0.7491], ["O", 0.3235, 0.105, 0.7368], ["O", 0.7976, 0.1155, 0.7303], ["Sn", 0.4988, 0.3337, 0.7342], ["O", 0.4945, 0.4821, 0.964], ["O", 0.3304, 0.6645, 0.63], ["N", 0.6859, 0.3513, 0.8056], ["O", 0.1638, 0.8316, 0.6297], ["O", 0.6711, 0.3505, 0.9639], ["B", 0.2602, 0.5434, 0.9465], ["O", 0.9745, 0.4954, 0.9661], ["Sn", 0.5024, 0.3614, 0.8147], ["Sn", 0.6029, 0.9036, 0.8662], ["B", 0.2347, 0.008, 0.9499], ["O", 0.3829, 0.0401, 0.6864], ["O", 0.1033, 0.1399, 0.8045], ["Sn", 0.9952, 0.1744, 0.7156], ["O", 0.212, 0.0181, 0.9214], ["O", 0.3729, 0.1551, 0.8289], ["O", 0.0622, 0.3195, 0.847], ["O", 0.3213, 0.4839, 0.6806], ["O", 0.2701, 0.7966, 0.7411], ["O", 0.9616, 0.4524, 0.7342], ["O", 0.84, 0.6686, 0.63], ["B", 0.175, 0.6845, 0.9158], ["Sn", 0.826, 0.9724, 0.935], ["N", 0.866, 0.2467, 0.7897], ["Sn", 0.5035, 0.1821, 0.6552], ["Sn", 0.1525, 0.0154, 0.8319], ["N", 0.8487, 0.5424, 0.6815], ["N", 0.0428, 0.6866, 0.9096], ["O", 0.671, 0.4685, 0.9083], ["N", 0.9718, 0.8447, 0.8487]]}, "structure_after_r2scan": {"lattice_angstrom": [[9.228, 5.328, 0.0], [-9.228, 5.328, 0.0], [0.0, 0.0, 46.112]], "sites_fractional": [["Si", 0.0059, 0.4989, 0.5942], ["Si", 0.1688, 0.8312, 0.5945], ["Si", 0.0019, 0.9958, 0.5929], ["Si", 0.1694, 0.3326, 0.593], ["Si", 0.3355, 0.6641, 0.5954], ["Si", 0.3367, 0.1661, 0.595], ["Si", 0.5072, 0.5002, 0.5962], ["Si", 0.6691, 0.8321, 0.5943], ["Si", 0.5027, 0.9992, 0.5948], ["Si", 0.6684, 0.3331, 0.5947], ["Si", 0.837, 0.6664, 0.594], ["Si", 0.8338, 0.1621, 0.5934], ["C", 0.1702, 0.6655, 0.5807], ["C", 0.3357, 0.9988, 0.5815], ["C", 0.1698, 0.166, 0.5809], ["C", 0.338, 0.4989, 0.5817], ["C", 0.5011, 0.8321, 0.5815], ["C", 0.5025, 0.333, 0.581], ["C", 0.6702, 0.6662, 0.5811], ["C", 0.835, 0.9977, 0.5799], ["C", 0.6687, 0.1662, 0.5812], ["C", 0.837, 0.4986, 0.5815], ["C", 0.0026, 0.8307, 0.5803], ["C", 0.0011, 0.331, 0.5807], ["Si", 0.1674, 0.6667, 0.5398], ["Si", 0.3338, 0.9996, 0.5401], ["Si", 0.1677, 0.1669, 0.5397], ["Si", 0.3346, 0.4998, 0.5401], ["Si", 0.4996, 0.833, 0.5401], ["Si", 0.5002, 0.3334, 0.5401], ["Si", 0.6672, 0.6665, 0.54], ["Si", 0.8333, 0.9993, 0.5394], ["Si", 0.6668, 0.1666, 0.5399], ["Si", 0.8339, 0.4996, 0.54], ["Si", 0.0001, 0.8325, 0.5395], ["Si", 0.9998, 0.3329, 0.5395], ["C", 0.1667, 0.5, 0.5262], ["C", 0.3333, 0.8333, 0.5262], ["C", 0.1667, 1.0, 0.5262], ["C", 0.3333, 0.3333, 0.5262], ["C", 0.5, 0.6667, 0.5262], ["C", 0.5, 0.1667, 0.5262], ["C", 0.6667, 0.5, 0.5262], ["C", 0.8333, 0.8333, 0.5262], ["C", 0.6667, 1.0, 0.5262], ["C", 0.8333, 0.3333, 0.5262], ["C", 0.0, 0.6667, 0.5262], ["C", 0.0, 0.1667, 0.5262], ["Si", 0.1667, 0.5, 0.4851], ["Si", 0.3333, 0.8333, 0.4851], ["Si", 0.1667, 1.0, 0.4851], ["Si", 0.3333, 0.3333, 0.4851], ["Si", 0.5, 0.6667, 0.4851], ["Si", 0.5, 0.1667, 0.4851], ["Si", 0.6667, 0.5, 0.4851], ["Si", 0.8333, 0.8333, 0.4851], ["Si", 0.6667, 1.0, 0.4851], ["Si", 0.8333, 0.3333, 0.4851], ["Si", 0.0, 0.6667, 0.4851], ["Si", 0.0, 0.1667, 0.4851], ["C", 0.1667, 0.6667, 0.4714], ["C", 0.3333, 0.0, 0.4714], ["C", 0.1667, 0.1667, 0.4714], ["C", 0.3333, 0.5, 0.4714], ["C", 0.5, 0.8333, 0.4714], ["C", 0.5, 0.3333, 0.4714], ["C", 0.6667, 0.6667, 0.4714], ["C", 0.8333, 0.0, 0.4714], ["C", 0.6667, 0.1667, 0.4714], ["C", 0.8333, 0.5, 0.4714], ["C", 0.0, 0.8333, 0.4714], ["C", 0.0, 0.3333, 0.4714], ["Si", 0.1667, 0.6667, 0.4305], ["Si", 0.3333, 0.0, 0.4305], ["Si", 0.1667, 0.1667, 0.4305], ["Si", 0.3333, 0.5, 0.4305], ["Si", 0.5, 0.8333, 0.4305], ["Si", 0.5, 0.3333, 0.4305], ["Si", 0.6667, 0.6667, 0.4305], ["Si", 0.8333, 0.0, 0.4305], ["Si", 0.6667, 0.1667, 0.4305], ["Si", 0.8333, 0.5, 0.4305], ["Si", 0.0, 0.8333, 0.4305], ["Si", 0.0, 0.3333, 0.4305], ["C", 1.0, 0.5, 0.417], ["C", 0.1667, 0.8333, 0.417], ["C", 0.0, 0.0, 0.417], ["C", 0.1667, 0.3333, 0.417], ["C", 0.3333, 0.6667, 0.417], ["C", 0.3333, 0.1667, 0.417], ["C", 0.5, 0.5, 0.417], ["C", 0.6667, 0.8333, 0.417], ["C", 0.5, 1.0, 0.417], ["C", 0.6667, 0.3333, 0.417], ["C", 0.8333, 0.6667, 0.417], ["C", 0.8333, 0.1667, 0.417], ["Si", 1.0, 0.5, 0.3759], ["Si", 0.1667, 0.8333, 0.3759], ["Si", 0.0, 0.0, 0.3759], ["Si", 0.1667, 0.3333, 0.3759], ["Si", 0.3333, 0.6667, 0.3759], ["Si", 0.3333, 0.1667, 0.3759], ["Si", 0.5, 0.5, 0.3759], ["Si", 0.6667, 0.8333, 0.3759], ["Si", 0.5, 1.0, 0.3759], ["Si", 0.6667, 0.3333, 0.3759], ["Si", 0.8333, 0.6667, 0.3759], ["Si", 0.8333, 0.1667, 0.3759], ["C", 0.1667, 0.6667, 0.3622], ["C", 0.3333, 0.0, 0.3622], ["C", 0.1667, 0.1667, 0.3622], ["C", 0.3333, 0.5, 0.3622], ["C", 0.5, 0.8333, 0.3622], ["C", 0.5, 0.3333, 0.3622], ["C", 0.6667, 0.6667, 0.3622], ["C", 0.8333, 0.0, 0.3622], ["C", 0.6667, 0.1667, 0.3622], ["C", 0.8333, 0.5, 0.3622], ["C", 0.0, 0.8333, 0.3622], ["C", 0.0, 0.3333, 0.3622], ["H", 0.1667, 0.6667, 0.339], ["H", 0.3333, 0.0, 0.339], ["H", 0.1667, 0.1667, 0.339], ["H", 0.3333, 0.5, 0.339], ["H", 0.5, 0.8333, 0.339], ["H", 0.5, 0.3333, 0.339], ["H", 0.6667, 0.6667, 0.339], ["H", 0.8333, 0.0, 0.339], ["H", 0.6667, 0.1667, 0.339], ["H", 0.8333, 0.5, 0.339], ["H", 0.0, 0.8333, 0.339], ["H", 0.0, 0.3333, 0.339], ["Si", 0.9932, 0.5, 0.0012], ["Si", 0.1655, 0.8414, 0.0], ["Si", 0.9949, 0.0008, 0.9987], ["Si", 0.1677, 0.3435, 0.9976], ["Si", 0.3286, 0.668, 0.0019], ["Si", 0.3314, 0.1644, 0.0005], ["Si", 0.4982, 0.4995, 0.9998], ["Si", 0.6625, 0.8331, 0.9992], ["Si", 0.4959, 0.9988, 0.9997], ["Si", 0.6657, 0.3357, 0.9999], ["Si", 0.8319, 0.6666, 0.9981], ["Si", 0.8314, 0.1645, 0.0001], ["C", 0.1616, 0.6692, 0.0132], ["C", 0.3322, 0.9999, 0.015], ["C", 0.1641, 0.1704, 0.0118], ["C", 0.3337, 0.5026, 0.0135], ["C", 0.4964, 0.833, 0.014], ["C", 0.4981, 0.3333, 0.0134], ["C", 0.6651, 0.6661, 0.0125], ["C", 0.8296, 0.9988, 0.0138], ["C", 0.6647, 0.1673, 0.0126], ["C", 0.829, 0.5011, 0.0141], ["C", 0.9962, 0.8343, 0.013], ["C", 0.9977, 0.3338, 0.0134], ["Si", 0.1656, 0.6676, 0.0545], ["Si", 0.3331, 0.9997, 0.0549], ["Si", 0.1658, 0.1676, 0.0536], ["Si", 0.3335, 0.4999, 0.0545], ["Si", 0.4997, 0.8334, 0.0546], ["Si", 0.4998, 0.3332, 0.0544], ["Si", 0.6667, 0.6666, 0.0539], ["Si", 0.8328, 0.9996, 0.0544], ["Si", 0.6663, 0.1668, 0.0541], ["Si", 0.8323, 0.5004, 0.0546], ["Si", 0.999, 0.8334, 0.054], ["Si", 0.9998, 0.3329, 0.0543], ["C", 0.1667, 0.5, 0.0681], ["C", 0.3333, 0.8333, 0.0681], ["C", 0.1667, 1.0, 0.0681], ["C", 0.3333, 0.3333, 0.0681], ["C", 0.5, 0.6667, 0.0681], ["C", 0.5, 0.1667, 0.0681], ["C", 0.6667, 0.5, 0.0681], ["C", 0.8333, 0.8333, 0.0681], ["C", 0.6667, 1.0, 0.0681], ["C", 0.8333, 0.3333, 0.0681], ["C", 0.0, 0.6667, 0.0681], ["C", 0.0, 0.1667, 0.0681], ["Si", 0.1667, 0.5, 0.1092], ["Si", 0.3333, 0.8333, 0.1092], ["Si", 0.1667, 1.0, 0.1092], ["Si", 0.3333, 0.3333, 0.1092], ["Si", 0.5, 0.6667, 0.1092], ["Si", 0.5, 0.1667, 0.1092], ["Si", 0.6667, 0.5, 0.1092], ["Si", 0.8333, 0.8333, 0.1092], ["Si", 0.6667, 1.0, 0.1092], ["Si", 0.8333, 0.3333, 0.1092], ["Si", 0.0, 0.6667, 0.1092], ["Si", 0.0, 0.1667, 0.1092], ["C", 0.1667, 0.6667, 0.1229], ["C", 0.3333, 0.0, 0.1229], ["C", 0.1667, 0.1667, 0.1229], ["C", 0.3333, 0.5, 0.1229], ["C", 0.5, 0.8333, 0.1229], ["C", 0.5, 0.3333, 0.1229], ["C", 0.6667, 0.6667, 0.1229], ["C", 0.8333, 0.0, 0.1229], ["C", 0.6667, 0.1667, 0.1229], ["C", 0.8333, 0.5, 0.1229], ["C", 0.0, 0.8333, 0.1229], ["C", 0.0, 0.3333, 0.1229], ["Si", 0.1667, 0.6667, 0.1638], ["Si", 0.3333, 0.0, 0.1638], ["Si", 0.1667, 0.1667, 0.1638], ["Si", 0.3333, 0.5, 0.1638], ["Si", 0.5, 0.8333, 0.1638], ["Si", 0.5, 0.3333, 0.1638], ["Si", 0.6667, 0.6667, 0.1638], ["Si", 0.8333, 0.0, 0.1638], ["Si", 0.6667, 0.1667, 0.1638], ["Si", 0.8333, 0.5, 0.1638], ["Si", 0.0, 0.8333, 0.1638], ["Si", 0.0, 0.3333, 0.1638], ["C", 1.0, 0.5, 0.1773], ["C", 0.1667, 0.8333, 0.1773], ["C", 0.0, 0.0, 0.1773], ["C", 0.1667, 0.3333, 0.1773], ["C", 0.3333, 0.6667, 0.1773], ["C", 0.3333, 0.1667, 0.1773], ["C", 0.5, 0.5, 0.1773], ["C", 0.6667, 0.8333, 0.1773], ["C", 0.5, 1.0, 0.1773], ["C", 0.6667, 0.3333, 0.1773], ["C", 0.8333, 0.6667, 0.1773], ["C", 0.8333, 0.1667, 0.1773], ["Si", 1.0, 0.5, 0.2184], ["Si", 0.1667, 0.8333, 0.2184], ["Si", 0.0, 0.0, 0.2184], ["Si", 0.1667, 0.3333, 0.2184], ["Si", 0.3333, 0.6667, 0.2184], ["Si", 0.3333, 0.1667, 0.2184], ["Si", 0.5, 0.5, 0.2184], ["Si", 0.6667, 0.8333, 0.2184], ["Si", 0.5, 1.0, 0.2184], ["Si", 0.6667, 0.3333, 0.2184], ["Si", 0.8333, 0.6667, 0.2184], ["Si", 0.8333, 0.1667, 0.2184], ["C", 0.1667, 0.6667, 0.2321], ["C", 0.3333, 0.0, 0.2321], ["C", 0.1667, 0.1667, 0.2321], ["C", 0.3333, 0.5, 0.2321], ["C", 0.5, 0.8333, 0.2321], ["C", 0.5, 0.3333, 0.2321], ["C", 0.6667, 0.6667, 0.2321], ["C", 0.8333, 0.0, 0.2321], ["C", 0.6667, 0.1667, 0.2321], ["C", 0.8333, 0.5, 0.2321], ["C", 0.0, 0.8333, 0.2321], ["C", 0.0, 0.3333, 0.2321], ["H", 0.1667, 0.6667, 0.2553], ["H", 0.3333, 0.0, 0.2553], ["H", 0.1667, 0.1667, 0.2553], ["H", 0.3333, 0.5, 0.2553], ["H", 0.5, 0.8333, 0.2553], ["H", 0.5, 0.3333, 0.2553], ["H", 0.6667, 0.6667, 0.2553], ["H", 0.8333, 0.0, 0.2553], ["H", 0.6667, 0.1667, 0.2553], ["H", 0.8333, 0.5, 0.2553], ["H", 0.0, 0.8333, 0.2553], ["H", 0.0, 0.3333, 0.2553], ["O", 0.5366, 0.343, 0.8635], ["O", 0.7171, 0.7019, 0.686], ["O", 0.5371, 0.0473, 0.8509], ["Sn", 0.8221, 0.3385, 0.6972], ["B", 0.6525, 0.4704, 0.8774], ["Sn", 0.5487, 0.0208, 0.7165], ["O", 0.0584, 0.8057, 0.6912], ["O", 0.4047, 0.3645, 0.9188], ["Sn", 0.064, 0.8637, 0.8957], ["O", 0.0237, 0.5042, 0.6304], ["N", 0.5174, 0.023, 0.7849], ["O", 0.3458, 0.7894, 0.8045], ["Sn", 0.0637, 0.6417, 0.7201], ["B", 0.84, 0.7112, 0.8524], ["N", 0.5786, 0.9994, 0.7662], ["O", 0.3186, 0.6684, 0.9659], ["O", 0.517, 0.012, 0.6312], ["Sn", 0.7206, 0.1833, 0.8281], ["O", 0.3616, 0.426, 0.8261], ["N", 0.3309, 0.1411, 0.964], ["O", 0.16, 0.5434, 0.9245], ["O", 0.4003, 0.2782, 0.7735], ["O", 0.1566, 0.3302, 0.6297], ["N", 0.6524, 0.8337, 0.9624], ["Sn", 0.2007, 0.5017, 0.6575], ["O", 0.9219, 0.6663, 0.744], ["O", 0.3923, 0.573, 0.9295], ["B", 0.4298, 0.4728, 0.9375], ["B", 0.2698, 0.3105, 0.6933], ["Sn", 0.0706, 0.3019, 0.8043], ["O", 0.6635, 0.3361, 0.6308], ["O", 0.0048, 0.9922, 0.628], ["O", 0.5257, 0.6239, 0.7823], ["Sn", 0.4983, 0.2618, 0.9375], ["N", 0.1764, 0.3905, 0.9611], ["O", 0.8414, 0.1592, 0.9642], ["Sn", 0.1913, 0.0137, 0.7024], ["Sn", 0.0037, 0.1446, 0.6508], ["Sn", 0.4839, 0.8342, 0.9391], ["N", 0.6586, 0.2683, 0.7328], ["O", 0.1467, 0.9284, 0.7916], ["O", 0.9863, 0.9985, 0.9635], ["Sn", 0.8001, 0.3578, 0.7681], ["Sn", 0.7934, 0.0062, 0.7724], ["B", 0.6042, 0.6499, 0.7581], ["N", 0.6403, 0.9246, 0.9083], ["O", 0.6986, 0.7878, 0.7473], ["O", 0.3179, 0.277, 0.7189], ["O", 0.8318, 0.6586, 0.9626], ["O", 0.9585, 0.1691, 0.9125], ["N", 0.1517, 0.1726, 0.6827], ["O", 0.1541, 0.6271, 0.6817], ["O", 0.5311, 0.8671, 0.69], ["Sn", 0.1818, 0.1147, 0.7653], ["Sn", 0.4188, 0.118, 0.8721], ["O", 0.664, 0.1542, 0.6782], ["O", 0.1528, 0.141, 0.8659], ["Sn", 0.2596, 0.3876, 0.8713], ["N", 0.7778, 0.0339, 0.8444], ["O", 0.9927, 0.3078, 0.6832], ["O", 0.9053, 0.9155, 0.9012], ["O", 0.6682, 0.8316, 0.6295], ["Sn", 0.8551, 0.5313, 0.9336], ["Sn", 0.9459, 0.0938, 0.8728], ["N", 0.0132, 0.9791, 0.7304], ["Sn", 0.2806, 0.8714, 0.7747], ["Sn", 0.3827, 0.6247, 0.8104], ["Sn", 0.8409, 0.7656, 0.7203], ["Sn", 0.0193, 0.6706, 0.6543], ["O", 0.4732, 0.7067, 0.8482], ["O", 0.1861, 0.5031, 0.7941], ["O", 0.5417, 0.3486, 0.6832], ["O", 0.5155, 0.1392, 0.9083], ["O", 0.232, 0.9336, 0.8655], ["Sn", 0.6607, 0.9654, 0.6572], ["Sn", 0.9851, 0.3323, 0.9393], ["O", 0.3411, 0.1653, 0.6305], ["O", 0.8334, 0.1481, 0.6296], ["O", 0.85, 0.36, 0.9157], ["O", 0.5229, 0.5059, 0.6315], ["O", 0.8494, 0.016, 0.6791], ["Sn", 0.675, 0.5341, 0.6608], ["O", 0.0873, 0.2361, 0.7546], ["N", 0.7265, 0.5857, 0.8576], ["O", 0.1714, 0.8723, 0.9647], ["O", 0.3104, 0.7913, 0.9129], ["O", 0.4892, 0.9905, 0.9644], ["O", 0.6163, 0.5464, 0.7421], ["O", 0.2926, 0.0276, 0.7429], ["O", 0.7894, 0.1046, 0.7311], ["Sn", 0.5122, 0.3384, 0.7335], ["O", 0.4929, 0.4777, 0.964], ["O", 0.3339, 0.6554, 0.6309], ["N", 0.6778, 0.3344, 0.8061], ["O", 0.164, 0.8261, 0.6299], ["O", 0.6707, 0.3485, 0.9636], ["B", 0.2603, 0.5384, 0.9463], ["O", 0.9728, 0.4902, 0.966], ["Sn", 0.4952, 0.3485, 0.8166], ["Sn", 0.588, 0.895, 0.8672], ["B", 0.2318, 0.0047, 0.9502], ["O", 0.3817, 0.0438, 0.688], ["O", 0.1022, 0.1305, 0.8046], ["Sn", 0.9813, 0.1488, 0.7153], ["O", 0.2116, 0.015, 0.9212], ["O", 0.3614, 0.1438, 0.8294], ["O", 0.0469, 0.3029, 0.8479], ["O", 0.3087, 0.4456, 0.6849], ["O", 0.2471, 0.7462, 0.7412], ["O", 0.958, 0.4303, 0.7338], ["O", 0.8438, 0.6607, 0.6304], ["B", 0.1726, 0.6764, 0.9157], ["Sn", 0.8235, 0.972, 0.9372], ["N", 0.8593, 0.2311, 0.7916], ["Sn", 0.499, 0.1771, 0.6551], ["Sn", 0.1442, 0.0005, 0.8329], ["N", 0.8546, 0.5287, 0.6817], ["N", 0.0386, 0.6764, 0.9102], ["O", 0.6755, 0.4692, 0.9067], ["N", 0.9592, 0.8428, 0.8507]]}, "definitions": "The barrier for holes is the channel's valence edge less the insulator's, and that for electrons is the insulator's conduction edge less the channel's. By our own rule, the glass's valence edge passes over one filled level for every 20 anions, which in oxides usually puts it 0.2 to 0.7 eV under the highest, and with nitrogen can put it further. Its conduction edge passes over up to as many empty levels that are spread over fewer than ten atoms.", "notes_on_the_results": {"known_limit": "Against 12 measured cases on GaN and SiC, ten of this method's conduction edges were within about 0.8 eV, as often high as low. MgO's was about 3 eV too low, and that of an oxide of Al and Ti 1.5 eV too high. So a change in the barrier for electrons between insulators was no better than predicting none. "}, "run_times": ["r²SCAN and HSE06 on the channel's crystal (8 atoms): 8 s on 16 vCPUs (Intel Xeon).", "melt, quench and vibrations of the glass with PET-MAD, 6 runs (109 atoms): 1,621 to 2,051 s each on 4 vCPUs (Intel Xeon).", "r²SCAN relaxation of the glass in the DFT code, 6 runs (109 atoms): 328 to 994 s each on 16 vCPUs (AMD EPYC).", "levels of the glass in the DFT code, once with HSE06 and twice with dielectric-dependent PBE0, 5 runs (109 atoms): 245 to 490 s each on 16 vCPUs (AMD EPYC, Intel Xeon).", "melt and quench of the insulator on the channel with PET-MAD, 10 runs (288 atoms): 705 to 3,548 s each on 16 vCPUs (AMD EPYC, Intel Xeon).", "r²SCAN relaxation of the stack in the DFT code, 10 runs (384 atoms): 302 to 660 s each on 16 vCPUs (AMD EPYC, Intel Xeon)."]}